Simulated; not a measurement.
{"material": "LaH₂ on Si(001)", "family": "metallic compounds on silicon and germanium", "design": {"semiconductor": "Si", "face": "(001)", "contact": "LaH2"}, "name": "LaH₂ on Si(001)", "semiconductor": "Si", "semiconductor_face": "(001)", "contact": "LaH2", "contact_structure": "relaxed from COD 1538926", "contact_space_group": "Fm-3m", "spin": "none, so any magnetic order is left out", "terminating_element": null, "segregated_element": null, "method": "Periodic cells of alternating semiconductor and contact, each with two interfaces and its own orientation of the contact, which takes the strain. The learned potential PET-MAD chose each cell's endings and arrangement. Our DFT code then relaxed all but the semiconductor's middle in r²SCAN (PAW, 480 eV). A barrier joins r²SCAN's Fermi level to the bulk's HSE06 band edges through the electrostatic potential in that middle, with spin–orbit coupling in the valence edge. It and the interface energy are means of the cell's two interfaces. The interface energy is against the bulk semiconductor and the strained contact, whose strain energy is the learned potential's, at the chemical potentials given, which are in the middle of any range that is left free, and against the pure element for any added atoms. That with no reservoir has each cell at the potentials that favour it least, of those that the two crystals allow. A relaxation has settled once its forces are under 0.12 eV/Å and the next step promises under 0.03 eV, or once they are under 0.35 eV/Å and two steps have gained under 0.03 eV.", "check_against_measurements": {"summary": "This method failed its comparison with measurements on such contacts. Against published barriers of 12 compound contacts on Si and Ge, half of them sputtered nitrides and most with one reading, it was 0.30 eV off (root mean square). The difference between two contacts was 0.36 eV off, which is worse than the 0.26 eV of predicting none, and had the right sign in only 7 of 18 pairs that differ by 0.2 eV or more. Three of the nitrides, including the worst miss, had an amorphous layer at the interface, which the calculation lacks, but it fails without them too. SiGe and interface energies are unchecked. So these values are this method's, and aren't known to be a real contact's.", "properties": {}}, "notes": ["every interface is clean and at 0 K; the search lets the outer 3 to 4 Å of each crystal mix, which for a reactive metal can take up most or all of the contact, as that may be only 11 Å thick", "the search is short and can miss the lowest arrangement, and the barriers have no image lowering or band bending", "the k-mesh is shifted to leave out the zone's centre, so states at a band's very edge aren't sampled; a negative barrier means that the Fermi level lies in the band, and its size is rough", "VASP supplied the band edges' small steps from the k-mesh to the true extrema, and the spin–orbit shift"], "caution": "Some of these results are doubtful; see the notes after them.", "electron_barrier_eV": 0.14, "hole_barrier_eV": 0.97, "hse06_band_gap_eV": 1.12, "interface_energy_J_per_m2": -0.02, "interface_energy_with_no_reservoir_J_per_m2": 0.45, "values_are": "means over the cells", "cells_without_a_result": 0, "barrier_standard_error_eV": 0.1, "barrier_standard_error_is": "from the 0.14 eV by which such a contact's cells usually scatter", "chemical_potentials_against_the_elements_eV": {"Si": 0.0, "La": -1.11, "H": -0.56}, "cells": [{"contact_face": "(110)", "contact_strains_percent": [1.8, -4.0], "area_angstrom2": 88.8, "formula": "H49La28Si108", "electron_barrier_eV": 0.17, "hole_barrier_eV": 0.95, "interface_energy_J_per_m2": -0.05, "k_mesh": [4, 2, 1], "largest_force_eV_per_angstrom": 0.018, "relaxation_settled": true, "thickest_mixed_layer_angstrom": 0.0, "contact_atoms": 77, "contact_atoms_over_3.6_angstrom_from_the_semiconductors": 53, "structure_from_the_learned_potential": {"lattice_angstrom": [[7.693, 0.0, 0.0], [0.0, 11.539, 0.0], [-1.915, 1.91, 37.323]], "species": ["H", "H", "H", "H", "H", "La", "La", "H", "H", "La", "La", "H", "H", "H", "H", "H", "H", "La", "La", "La", "La", "Si", "Si", "Si", "Si", "Si", "Si", "Si", "Si", "Si", "Si", "Si", "Si", "Si", "Si", "Si", "Si", "Si", "Si", "Si", "Si", "Si", "Si", "Si", "Si", "Si", "Si", "Si", "Si", "Si", "Si", "Si", "Si", "Si", "Si", "Si", "Si", "Si", "Si", "Si", "Si", "Si", "Si", "Si", "Si", "Si", "Si", "Si", "Si", "Si", "Si", "Si", "Si", "Si", "Si", "Si", "Si", "Si", "Si", "Si", "Si", "Si", "Si", "Si", "Si", "Si", "Si", "Si", "Si", "Si", "Si", "Si", "Si", "Si", "Si", "Si", "Si", "Si", "Si", "Si", "Si", "Si", "Si", "Si", "Si", "Si", "Si", "Si", "Si", "Si", "Si", "Si", "Si", "Si", "Si", "Si", "Si", "Si", "Si", "Si", "Si", "Si", "Si", "Si", "Si", "Si", "Si", "Si", "Si", "La", "La", "La", "La", "H", "H", "La", "La", "H", "H", "H", "H", "H", "H", "H", "La", "H", "La", "H", "H", "H", "H", "H", "H", "La", "La", "La", "La", "H", "H", "H", "H", "H", "H", "H", "H", "La", "La", "La", "La", "H", "H", "H", "H", "H", "H", "H", "H", "La", "La", "La", "La", "H", "H", "H", "H"], "cartesian_positions_angstrom": [[5.779, 3.853, -14.962], [1.928, 8.347, -13.484], [1.927, 10.887, -13.474], [5.774, 8.302, -13.529], [5.773, 10.939, -13.531], [3.863, 9.62, -13.579], [-0.003, 9.62, -13.578], [1.926, 5.299, -13.201], [1.926, 2.411, -13.192], [7.647, 3.862, -13.139], [3.908, 3.864, -13.138], [5.774, 5.399, -13.105], [5.772, 2.306, -13.104], [3.838, 7.086, -13.137], [0.013, 7.092, -13.127], [3.83, 0.583, -13.099], [0.016, 0.583, -13.095], [1.927, 7.129, -11.424], [5.775, 7.146, -11.411], [1.926, 0.565, -11.414], [5.773, 0.551, -11.409], [3.848, 9.615, -10.475], [7.7, 9.615, -10.474], [3.853, 2.64, -10.118], [7.696, 5.063, -10.117], [3.852, 5.063, -10.118], [7.696, 2.64, -10.118], [5.776, 9.617, -9.03], [1.93, 9.617, -9.032], [1.928, 5.615, -8.771], [1.93, 2.091, -8.771], [5.774, 5.614, -8.768], [5.776, 2.09, -8.769], [1.926, 0.003, -7.59], [5.773, 11.542, -7.589], [1.927, 7.698, -7.585], [5.774, 7.697, -7.585], [1.924, 3.852, -7.292], [5.77, 3.85, -7.291], [3.85, 0.002, -6.181], [3.847, 3.847, -6.019], [3.851, 7.691, -6.179], [0.002, 0.002, -6.181], [0.001, 3.847, -6.019], [0.003, 7.691, -6.179], [3.846, 1.923, -4.76], [3.846, 5.77, -4.76], [3.846, 9.616, -4.76], [0.0, 1.923, -4.76], [0.0, 5.77, -4.76], [0.0, 9.616, -4.76], [5.77, 9.616, -3.4], [5.77, 1.923, -3.4], [5.77, 5.77, -3.4], [1.923, 9.616, -3.4], [1.923, 1.923, -3.4], [1.923, 5.77, -3.4], [5.77, 11.539, -2.04], [5.77, 3.846, -2.04], [5.77, 7.693, -2.04], [1.923, 11.539, -2.04], [1.923, 3.846, -2.04], [1.923, 7.693, -2.04], [0.0, 7.693, -0.68], [0.0, 0.0, -0.68], [0.0, 3.846, -0.68], [3.846, 7.693, -0.68], [3.846, 0.0, -0.68], [3.846, 3.846, -0.68], [0.0, 9.616, 0.68], [0.0, 1.923, 0.68], [0.0, 5.77, 0.68], [3.846, 9.616, 0.68], [3.846, 1.923, 0.68], [3.846, 5.77, 0.68], [1.923, 5.77, 2.04], [1.923, 9.616, 2.04], [1.923, 1.923, 2.04], [5.77, 5.77, 2.04], [5.77, 9.616, 2.04], [5.77, 1.923, 2.04], [1.923, 7.693, 3.4], [1.923, 11.539, 3.4], [1.923, 3.846, 3.4], [5.77, 7.693, 3.4], [5.77, 11.539, 3.4], [5.77, 3.846, 3.4], [3.846, 3.846, 4.76], [3.846, 7.693, 4.76], [3.846, 0.0, 4.76], [0.0, 3.846, 4.76], [0.0, 7.693, 4.76], [0.0, 0.0, 4.76], [3.846, 5.768, 6.161], [3.845, 9.591, 6.101], [3.844, 1.948, 6.107], [7.69, 5.768, 6.16], [7.691, 9.591, 6.101], [7.691, 1.948, 6.107], [1.921, 9.545, 7.446], [5.767, 9.547, 7.449], [5.767, 1.986, 7.457], [1.92, 1.988, 7.458], [1.921, 5.763, 7.552], [5.768, 5.766, 7.556], [1.919, 11.531, 8.652], [5.764, 11.533, 8.658], [1.92, 7.688, 8.934], [5.766, 7.69, 8.941], [5.765, 3.846, 8.95], [1.919, 3.847, 8.951], [7.691, 11.523, 9.938], [3.839, 11.524, 9.941], [3.839, 7.695, 10.334], [-0.0, 7.695, 10.334], [3.843, 3.844, 10.353], [7.687, 3.842, 10.353], [0.002, 1.718, 11.452], [3.829, 1.722, 11.454], [0.001, 9.794, 11.469], [3.84, 9.792, 11.47], [3.833, 5.786, 11.784], [0.002, 5.786, 11.784], [5.761, 1.192, 12.786], [5.766, 10.325, 12.808], [1.921, 10.338, 12.816], [1.917, 1.217, 12.822], [5.763, 5.821, 13.218], [1.915, 5.786, 13.244], [7.635, 3.306, 14.036], [3.89, 3.318, 14.048], [7.685, 8.287, 14.144], [3.846, 8.275, 14.152], [5.752, 3.271, 15.746], [5.754, 8.293, 15.856], [5.776, 0.06, 15.778], [1.926, 0.041, 15.787], [1.934, 8.293, 15.857], [0.028, 1.559, 15.901], [3.815, 1.54, 15.871], [7.682, 10.092, 15.914], [3.86, 10.1, 15.891], [0.077, 4.376, 16.124], [7.675, 7.105, 16.188], [5.805, 5.746, 16.339], [3.784, 4.443, 16.191], [1.897, 5.81, 16.358], [3.868, 7.036, 16.233], [0.016, 5.624, 18.199], [1.912, 1.397, 17.888], [1.959, 7.3, 18.238], [5.806, 1.372, 17.889], [5.749, 7.273, 18.218], [0.003, 8.706, 17.972], [0.009, 2.904, 18.017], [3.863, 8.711, 17.94], [3.873, 2.829, 17.973], [5.784, 10.192, 17.887], [5.722, 4.263, 18.224], [1.918, 10.184, 17.893], [1.991, 4.244, 18.193], [0.014, 10.04, 19.982], [0.013, 4.214, 20.132], [3.86, 10.012, 19.985], [3.855, 4.27, 20.035], [5.813, 5.761, 20.109], [5.782, 0.004, 19.914], [1.904, 5.758, 20.099], [1.943, 0.007, 19.909], [3.857, 7.268, 20.029], [3.855, 1.519, 20.008], [0.006, 7.323, 20.087], [0.013, 1.506, 20.003], [5.854, 7.169, 22.115], [5.754, 1.471, 21.848], [1.868, 7.166, 22.107], [1.968, 1.47, 21.846], [3.864, 2.969, 22.074], [3.864, 8.568, 22.072], [0.018, 2.865, 22.101], [0.018, 8.666, 22.081], [1.866, 4.364, 22.126], [1.968, 10.062, 21.828], [5.852, 4.362, 22.129], [5.749, 10.06, 21.832]]}, "structure_relaxed_in_r2scan": {"lattice_angstrom": [[7.693, 0.0, 0.0], [0.0, 11.539, 0.0], [-1.914, 1.933, 37.445]], "species": ["H", "H", "H", "H", "H", "La", "La", "H", "H", "La", "La", "H", "H", "H", "H", "H", "H", "La", "La", "La", "La", "Si", "Si", "Si", "Si", "Si", "Si", "Si", "Si", "Si", "Si", "Si", "Si", "Si", "Si", "Si", "Si", "Si", "Si", "Si", "Si", "Si", "Si", "Si", "Si", "Si", "Si", "Si", "Si", "Si", "Si", "Si", "Si", "Si", "Si", "Si", "Si", "Si", "Si", "Si", "Si", "Si", "Si", "Si", "Si", "Si", "Si", "Si", "Si", "Si", "Si", "Si", "Si", "Si", "Si", "Si", "Si", "Si", "Si", "Si", "Si", "Si", "Si", "Si", "Si", "Si", "Si", "Si", "Si", "Si", "Si", "Si", "Si", "Si", "Si", "Si", "Si", "Si", "Si", "Si", "Si", "Si", "Si", "Si", "Si", "Si", "Si", "Si", "Si", "Si", "Si", "Si", "Si", "Si", "Si", "Si", "Si", "Si", "Si", "Si", "Si", "Si", "Si", "Si", "Si", "Si", "Si", "Si", "Si", "La", "La", "La", "La", "H", "H", "La", "La", "H", "H", "H", "H", "H", "H", "H", "La", "H", "La", "H", "H", "H", "H", "H", "H", "La", "La", "La", "La", "H", "H", "H", "H", "H", "H", "H", "H", "La", "La", "La", "La", "H", "H", "H", "H", "H", "H", "H", "H", "La", "La", "La", "La", "H", "H", "H", "H"], "cartesian_positions_angstrom": [[5.772, 3.855, -15.484], [1.925, 8.31, -13.552], [1.922, 10.918, -13.55], [5.769, 8.262, -13.599], [5.771, 10.965, -13.596], [3.858, 9.617, -13.621], [-0.01, 9.612, -13.621], [1.921, 5.353, -13.21], [1.924, 2.342, -13.207], [7.698, 3.845, -13.177], [3.839, 3.849, -13.177], [5.77, 5.366, -13.214], [5.767, 2.327, -13.213], [3.839, 7.092, -13.016], [0.008, 7.096, -13.016], [3.84, 0.592, -13.009], [0.008, 0.603, -13.028], [1.924, 7.133, -11.472], [5.769, 7.138, -11.482], [1.923, 0.557, -11.471], [5.77, 0.553, -11.481], [3.849, 9.614, -10.497], [7.69, 9.616, -10.498], [3.849, 2.657, -10.175], [7.691, 5.035, -10.175], [3.848, 5.035, -10.175], [7.69, 2.657, -10.175], [5.77, 9.616, -9.013], [1.922, 9.616, -9.016], [1.923, 5.639, -8.799], [1.923, 2.054, -8.8], [5.77, 5.64, -8.798], [5.77, 2.053, -8.798], [1.923, -0.004, -7.569], [5.769, 11.536, -7.567], [1.923, 7.696, -7.568], [5.77, 7.696, -7.567], [1.923, 3.846, -7.336], [5.77, 3.847, -7.335], [3.846, -0.002, -6.17], [3.846, 3.846, -6.041], [3.846, 7.695, -6.17], [0.0, -0.002, -6.17], [0.0, 3.846, -6.04], [0.0, 7.695, -6.17], [3.846, 1.923, -4.76], [3.846, 5.77, -4.76], [3.846, 9.616, -4.76], [0.0, 1.923, -4.76], [0.0, 5.77, -4.76], [0.0, 9.616, -4.76], [5.77, 9.616, -3.4], [5.77, 1.923, -3.4], [5.77, 5.77, -3.4], [1.923, 9.616, -3.4], [1.923, 1.923, -3.4], [1.923, 5.77, -3.4], [5.77, 11.539, -2.04], [5.77, 3.846, -2.04], [5.77, 7.693, -2.04], [1.923, 11.539, -2.04], [1.923, 3.846, -2.04], [1.923, 7.693, -2.04], [0.0, 7.693, -0.68], [0.0, 0.0, -0.68], [0.0, 3.846, -0.68], [3.846, 7.693, -0.68], [3.846, 0.0, -0.68], [3.846, 3.846, -0.68], [0.0, 9.616, 0.68], [0.0, 1.923, 0.68], [0.0, 5.77, 0.68], [3.846, 9.616, 0.68], [3.846, 1.923, 0.68], [3.846, 5.77, 0.68], [1.923, 5.77, 2.04], [1.923, 9.616, 2.04], [1.923, 1.923, 2.04], [5.77, 5.77, 2.04], [5.77, 9.616, 2.04], [5.77, 1.923, 2.04], [1.923, 7.693, 3.4], [1.923, 11.539, 3.4], [1.923, 3.846, 3.4], [5.77, 7.693, 3.4], [5.77, 11.539, 3.4], [5.77, 3.846, 3.4], [3.846, 3.846, 4.76], [3.846, 7.693, 4.76], [3.846, 0.0, 4.76], [0.0, 3.846, 4.76], [0.0, 7.693, 4.76], [0.0, 0.0, 4.76], [3.848, 5.768, 6.158], [3.847, 9.594, 6.109], [3.847, 1.945, 6.112], [7.693, 5.768, 6.158], [7.693, 9.595, 6.108], [7.694, 1.945, 6.111], [1.923, 9.558, 7.461], [5.771, 9.558, 7.462], [5.771, 1.983, 7.467], [1.923, 1.986, 7.468], [1.923, 5.763, 7.55], [5.771, 5.764, 7.552], [1.926, 11.539, 8.69], [5.769, 11.538, 8.691], [1.921, 7.689, 8.928], [5.773, 7.689, 8.932], [5.774, 3.845, 8.949], [1.922, 3.848, 8.95], [7.695, 11.532, 9.988], [3.847, 11.532, 9.994], [3.845, 7.689, 10.315], [0.003, 7.687, 10.325], [3.849, 3.845, 10.338], [7.693, 3.847, 10.35], [0.004, 1.744, 11.497], [3.846, 1.749, 11.5], [0.001, 9.775, 11.493], [3.846, 9.77, 11.496], [3.846, 5.782, 11.762], [0.002, 5.783, 11.785], [5.772, 1.197, 12.866], [5.77, 10.341, 12.857], [1.923, 10.351, 12.863], [1.924, 1.2, 12.875], [5.756, 5.828, 13.254], [1.939, 5.79, 13.261], [7.652, 3.318, 14.139], [3.888, 3.343, 14.132], [7.699, 8.262, 14.199], [3.843, 8.239, 14.198], [5.76, 3.27, 15.726], [5.757, 8.345, 15.782], [5.782, 0.015, 15.874], [1.918, 0.065, 15.883], [1.934, 8.314, 15.769], [0.017, 1.57, 15.937], [3.835, 1.541, 15.9], [7.699, 10.042, 15.942], [3.846, 10.073, 15.904], [0.063, 4.376, 16.209], [7.682, 7.132, 16.234], [5.771, 5.769, 16.36], [3.796, 4.417, 16.259], [1.921, 5.795, 16.373], [3.859, 7.091, 16.298], [0.017, 5.777, 18.276], [1.9, 1.386, 17.969], [1.991, 7.275, 18.262], [5.808, 1.378, 17.952], [5.721, 7.263, 18.251], [0.008, 8.646, 18.122], [0.019, 2.915, 18.119], [3.856, 8.729, 18.081], [3.846, 2.834, 18.078], [5.808, 10.177, 17.961], [5.72, 4.293, 18.248], [1.9, 10.176, 17.964], [1.987, 4.288, 18.238], [0.008, 10.058, 20.057], [0.008, 4.277, 20.158], [3.856, 10.057, 20.077], [3.858, 4.272, 20.013], [5.781, 5.779, 20.186], [5.78, 0.008, 19.977], [1.93, 5.779, 20.183], [1.93, 0.006, 19.98], [3.857, 7.288, 20.003], [3.855, 1.497, 20.082], [0.009, 7.284, 20.15], [0.008, 1.496, 20.063], [5.835, 7.181, 22.197], [5.754, 1.469, 21.916], [1.878, 7.182, 22.197], [1.957, 1.465, 21.923], [3.854, 2.971, 22.028], [3.856, 8.584, 22.022], [0.009, 2.915, 22.06], [0.009, 8.644, 22.054], [1.878, 4.38, 22.2], [1.957, 10.088, 21.924], [5.832, 4.375, 22.193], [5.755, 10.09, 21.919]]}}, {"contact_face": "(100)", "contact_strains_percent": [-4.0, -4.0], "area_angstrom2": 59.2, "formula": "H32La20Si64", "electron_barrier_eV": 0.12, "hole_barrier_eV": 1.0, "interface_energy_J_per_m2": -0.0, "k_mesh": [4, 4, 1], "largest_force_eV_per_angstrom": 0.11, "relaxation_settled": true, "thickest_mixed_layer_angstrom": 0.0, "contact_atoms": 52, "contact_atoms_over_3.6_angstrom_from_the_semiconductors": 28, "structure_from_the_learned_potential": {"lattice_angstrom": [[7.693, 0.0, 0.0], [0.0, 7.693, 0.0], [3.846, -1.947, 35.297]], "species": ["La", "La", "La", "La", "H", "H", "H", "H", "H", "H", "H", "H", "La", "La", "La", "La", "Si", "Si", "Si", "Si", "Si", "Si", "Si", "Si", "Si", "Si", "Si", "Si", "Si", "Si", "Si", "Si", "Si", "Si", "Si", "Si", "Si", "Si", "Si", "Si", "Si", "Si", "Si", "Si", "Si", "Si", "Si", "Si", "Si", "Si", "Si", "Si", "Si", "Si", "Si", "Si", "Si", "Si", "Si", "Si", "Si", "Si", "Si", "Si", "Si", "Si", "Si", "Si", "Si", "Si", "Si", "Si", "Si", "Si", "Si", "Si", "Si", "Si", "Si", "Si", "La", "La", "La", "La", "H", "H", "H", "H", "H", "H", "H", "H", "La", "La", "La", "La", "H", "H", "H", "H", "H", "H", "H", "H", "La", "La", "La", "La", "H", "H", "H", "H", "H", "H", "H", "H"], "cartesian_positions_angstrom": [[0.002, 5.78, -14.706], [3.849, 1.934, -14.705], [3.849, 5.78, -14.706], [0.002, 1.934, -14.706], [3.85, 3.857, -13.266], [7.696, 3.857, -13.266], [7.696, 7.703, -13.266], [3.85, 7.703, -13.266], [1.925, 5.781, -13.241], [5.771, 1.934, -13.241], [5.771, 5.78, -13.241], [1.925, 1.934, -13.241], [5.775, 3.857, -11.711], [5.775, 7.703, -11.711], [1.928, 7.703, -11.711], [1.928, 3.857, -11.711], [3.852, 1.934, -10.226], [7.698, 1.934, -10.225], [3.852, 5.78, -10.226], [0.005, 5.78, -10.225], [1.93, 5.774, -8.848], [5.777, 5.774, -8.848], [5.777, 1.928, -8.848], [1.931, 1.928, -8.848], [5.774, 0.004, -7.478], [5.774, 3.851, -7.478], [1.925, 3.851, -7.478], [1.925, 7.697, -7.478], [3.849, 3.847, -6.126], [3.849, 0.001, -6.127], [0.002, 3.847, -6.125], [0.002, 0.001, -6.124], [3.846, 5.77, -4.76], [3.846, 1.923, -4.76], [0.0, 5.77, -4.76], [0.0, 1.923, -4.76], [5.77, 1.923, -3.4], [5.77, 5.77, -3.4], [1.923, 1.923, -3.4], [1.923, 5.77, -3.4], [5.77, 3.846, -2.04], [5.77, 7.693, -2.04], [1.923, 3.846, -2.04], [1.923, 7.693, -2.04], [0.0, 0.0, -0.68], [0.0, 3.846, -0.68], [3.846, 0.0, -0.68], [3.846, 3.846, -0.68], [0.0, 1.923, 0.68], [0.0, 5.77, 0.68], [3.846, 1.923, 0.68], [3.846, 5.77, 0.68], [1.923, 5.77, 2.04], [1.923, 1.923, 2.04], [5.77, 5.77, 2.04], [5.77, 1.923, 2.04], [1.923, 7.693, 3.4], [1.923, 3.846, 3.4], [5.77, 7.693, 3.4], [5.77, 3.846, 3.4], [3.846, 3.846, 4.76], [3.846, 0.0, 4.76], [0.0, 3.846, 4.76], [0.0, 0.0, 4.76], [3.844, 5.769, 6.123], [3.844, 1.923, 6.123], [7.691, 5.769, 6.124], [7.691, 1.922, 6.125], [1.922, 5.767, 7.475], [5.767, 5.767, 7.475], [1.922, 1.92, 7.475], [5.766, 1.92, 7.475], [1.923, 7.689, 8.844], [5.769, 3.842, 8.844], [1.923, 3.842, 8.844], [5.769, 7.689, 8.844], [3.844, -0.004, 10.219], [3.844, 3.842, 10.219], [7.691, -0.004, 10.22], [7.691, 3.842, 10.22], [1.919, 5.759, 11.706], [5.766, 1.912, 11.706], [5.766, 5.759, 11.706], [1.919, 1.912, 11.706], [1.92, 7.681, 13.235], [5.766, 3.834, 13.235], [5.766, 7.681, 13.235], [1.92, 3.834, 13.235], [3.843, 5.759, 13.26], [7.689, 5.759, 13.26], [3.843, 1.913, 13.26], [7.689, 1.913, 13.26], [3.844, 7.681, 14.702], [-0.002, 3.834, 14.702], [-0.002, 7.681, 14.702], [3.844, 3.834, 14.702], [1.919, 3.835, 16.17], [1.919, 7.682, 16.17], [5.766, 3.835, 16.17], [5.766, 7.682, 16.17], [7.69, 5.756, 16.173], [7.69, 1.91, 16.173], [3.844, 5.756, 16.173], [3.844, 1.91, 16.173], [5.769, 1.91, 17.647], [5.769, 5.757, 17.647], [1.923, 1.91, 17.647], [1.923, 5.757, 17.647], [7.691, 1.911, 19.12], [7.691, 5.757, 19.12], [3.844, 1.911, 19.12], [3.844, 5.757, 19.12], [5.769, 3.833, 19.123], [5.769, 7.679, 19.123], [1.923, 3.833, 19.123], [1.923, 7.679, 19.123]]}, "structure_relaxed_in_r2scan": {"lattice_angstrom": [[7.693, 0.0, 0.0], [0.0, 7.693, 0.0], [3.842, -1.945, 35.258]], "species": ["La", "La", "La", "La", "H", "H", "H", "H", "H", "H", "H", "H", "La", "La", "La", "La", "Si", "Si", "Si", "Si", "Si", "Si", "Si", "Si", "Si", "Si", "Si", "Si", "Si", "Si", "Si", "Si", "Si", "Si", "Si", "Si", "Si", "Si", "Si", "Si", "Si", "Si", "Si", "Si", "Si", "Si", "Si", "Si", "Si", "Si", "Si", "Si", "Si", "Si", "Si", "Si", "Si", "Si", "Si", "Si", "Si", "Si", "Si", "Si", "Si", "Si", "Si", "Si", "Si", "Si", "Si", "Si", "Si", "Si", "Si", "Si", "Si", "Si", "Si", "Si", "La", "La", "La", "La", "H", "H", "H", "H", "H", "H", "H", "H", "La", "La", "La", "La", "H", "H", "H", "H", "H", "H", "H", "H", "La", "La", "La", "La", "H", "H", "H", "H", "H", "H", "H", "H"], "cartesian_positions_angstrom": [[0.003, 5.777, -14.698], [3.849, 1.931, -14.698], [3.849, 5.777, -14.698], [0.003, 1.931, -14.698], [3.85, 3.854, -13.266], [7.696, 3.854, -13.267], [7.696, 7.7, -13.267], [3.85, 7.7, -13.266], [1.926, 5.777, -13.18], [5.773, 1.931, -13.18], [5.773, 5.777, -13.18], [1.926, 1.931, -13.18], [5.772, 3.854, -11.642], [5.772, 7.7, -11.642], [1.926, 7.7, -11.642], [1.926, 3.854, -11.642], [3.849, 1.93, -10.244], [7.696, 1.93, -10.243], [3.849, 5.777, -10.243], [0.003, 5.777, -10.243], [1.926, 5.773, -8.859], [5.772, 5.773, -8.859], [5.772, 1.927, -8.859], [1.926, 1.927, -8.859], [5.772, 0.003, -7.498], [5.772, 3.849, -7.498], [1.923, 3.849, -7.498], [1.923, 7.696, -7.498], [3.847, 3.847, -6.132], [3.848, 0.001, -6.132], [0.001, 3.847, -6.13], [0.001, 0.001, -6.131], [3.846, 5.77, -4.76], [3.846, 1.923, -4.76], [0.0, 5.77, -4.76], [0.0, 1.923, -4.76], [5.77, 1.923, -3.4], [5.77, 5.77, -3.4], [1.923, 1.923, -3.4], [1.923, 5.77, -3.4], [5.77, 3.846, -2.04], [5.77, 7.693, -2.04], [1.923, 3.846, -2.04], [1.923, 7.693, -2.04], [0.0, 0.0, -0.68], [0.0, 3.846, -0.68], [3.846, 0.0, -0.68], [3.846, 3.846, -0.68], [0.0, 1.923, 0.68], [0.0, 5.77, 0.68], [3.846, 1.923, 0.68], [3.846, 5.77, 0.68], [1.923, 5.77, 2.04], [1.923, 1.923, 2.04], [5.77, 5.77, 2.04], [5.77, 1.923, 2.04], [1.923, 7.693, 3.4], [1.923, 3.846, 3.4], [5.77, 7.693, 3.4], [5.77, 3.846, 3.4], [3.846, 3.846, 4.76], [3.846, 0.0, 4.76], [0.0, 3.846, 4.76], [0.0, 0.0, 4.76], [3.845, 5.769, 6.132], [3.845, 1.922, 6.132], [7.692, 5.769, 6.133], [7.692, 1.922, 6.133], [1.923, 5.764, 7.5], [5.768, 5.764, 7.5], [1.923, 1.918, 7.5], [5.768, 1.918, 7.5], [1.921, 7.687, 8.862], [5.768, 3.84, 8.862], [1.921, 3.84, 8.862], [5.768, 7.687, 8.862], [3.845, -0.005, 10.247], [3.845, 3.842, 10.247], [7.692, -0.005, 10.248], [7.692, 3.842, 10.247], [1.922, 5.76, 11.648], [5.768, 1.913, 11.648], [5.768, 5.76, 11.648], [1.922, 1.913, 11.648], [1.922, 7.682, 13.186], [5.768, 3.835, 13.186], [5.768, 7.682, 13.186], [1.922, 3.835, 13.186], [3.845, 5.757, 13.272], [7.692, 5.757, 13.272], [3.845, 1.911, 13.272], [7.692, 1.911, 13.272], [3.845, 7.68, 14.707], [-0.002, 3.834, 14.707], [-0.002, 7.68, 14.707], [3.845, 3.834, 14.707], [1.921, 3.833, 16.145], [1.921, 7.679, 16.145], [5.768, 3.833, 16.145], [5.768, 7.679, 16.145], [7.691, 5.757, 16.155], [7.691, 1.91, 16.155], [3.845, 5.757, 16.155], [3.845, 1.91, 16.155], [5.768, 1.91, 17.635], [5.768, 5.756, 17.635], [1.922, 1.91, 17.635], [1.922, 5.756, 17.635], [7.692, 1.909, 19.116], [7.692, 5.756, 19.116], [3.845, 1.909, 19.116], [3.845, 5.756, 19.116], [5.768, 3.833, 19.125], [5.768, 7.679, 19.125], [1.922, 3.833, 19.125], [1.922, 7.679, 19.125]]}}], "notes_on_the_results": {"notes": ["a negative interface energy may mean that the two crystals gain by reacting, or may come from where a free chemical potential was put in its range. The barrier is that of the arrangements found, and another search could give a different one", "the search could add or remove atoms at the chemical potentials given, as if from a reservoir, and the interface energy includes what that gained; had the two crystals been their only source, with pure elements left over, the same cells would give 0.45 J/m², or less if those elements reacted in turn"]}, "run_times": ["structure search with the learned potential PET-MAD, 4 runs (116 to 185 atoms): 992 to 1,275 s each on 16 vCPUs (AMD EPYC).", "r²SCAN relaxation in our DFT code, 2 runs (116 to 185 atoms): 38 to 235 s each on 16 vCPUs (AMD EPYC).", "r²SCAN single point in our DFT code (185 atoms): 297 s on 16 vCPUs (AMD EPYC).", "r²SCAN single point in our DFT code (116 atoms): 39 s on 16 vCPUs (AMD EPYC)."]}